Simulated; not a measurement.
{"formula": "MoS2", "space_group": "P6_3/mmc", "property": "point defect", "of": {"defect": "Li on Mo's site"}, "method": {"name": "HSE06 supercell at one k-point, with the atoms relaxed from where r²SCAN+rVV10 left them after a search in PBEsol, and corrected for its size, with r²SCAN+rVV10's changes of energy in a larger supercell of 114 atoms", "program": "VASP 6.6.1, with our DFT code for the band gap and the permittivities, our DFT code for the step to the valence-band top and the gap's change on relaxing, and pydefect 0.10.1 for the correction", "known_error": "This sort of defect wasn't checked systematically, but donors' levels deeper than 0.1 eV were 0.3 eV from measured ones on average, and anion vacancies' 0.5 eV; those tests had no larger supercell and no relaxation in the hybrid. This method failed a later check on impurities of many sorts, though it would have passed without the cases in Ge. It missed 11 of 52 measured levels, and we allowed at most a fifth. With each missed one put at a band edge, it was off by 17% of the gap on average, and a guess of mid-gap by 24%. That leaves out 54 more, which it hadn't settled or hadn't been run for. Of the 33 in hosts other than Ge it missed 2, and was off by 9%, against that guess's 24%. Any check of this hybrid's levels against measurement, here or in the notes, used r²SCAN's step from the supercell's highest filled level to the valence-band top. None was repeated with the hybrid's own step, which is used here. That step is calculated in our DFT code, and is taken to be the same in VASP."}, "notes": ["Charges from +1 to −3 were calculated, in a supercell of 54 atoms whose images lie 9.5 Å apart. There, at one mean-value k-point, away from Γ, VASP relaxed 20 defect structures with PBEsol, and then, with r²SCAN+rVV10, the best at each charge that the defect held. A relaxation stops, often at its first step in the second functional, once it is predicted to gain under 4 meV more in the first or 8 meV in the second, and that gain is counted. One that runs out of steps may have up to 50 meV left. The size correction (after Kumagai and Oba) uses a static permittivity of 5.8 to 14.8 by axis.", "Each charge's spin was chosen at a k-point that splits degenerate levels, and in PBEsol unless another came close there, so a higher one may be the true one. Only the nearest neighbours are listed, so longer bonds may be left out."], "caution": "Some of these results are doubtful; see the notes after them.", "structure": {"cell": {"a": 3.173, "c": 12.435}, "sites": [["Mo", "2c", "1/3", "2/3", 0.25], ["S", "4f", "1/3", "2/3", 0.6249]], "relaxed_in": "r²SCAN+rVV10", "starting_structure": "a measured one from the Crystallography Open Database"}, "values": {"host_band_gap_eV": 1.33, "stable_charges": [0, -1, -2], "further_charges_may_be_stable": true, "transition_levels": [{"charges": "0/-1", "above_valence_band_eV": 0.13, "below_conduction_band_eV": 1.2}, {"charges": "-1/-2", "above_valence_band_eV": 0.9, "below_conduction_band_eV": 0.43}], "capture_of_a_carrier": {"charge_before": -2, "captures": "hole", "zero_phonon_line_eV": 0.9, "relaxation_energy_eV": 0.04, "mean_phonon_energy_meV": null, "huang_rhys_factor": null, "classical_barrier_to_nonradiative_capture_eV": null, "emission_peak_if_radiative_eV": 0.86, "emission_width_at_300_K_eV": 0.11}}, "ground_state": {"method": "r²SCAN+rVV10", "program": "our DFT code", "energy_above_hull_meV_per_atom": 0, "magnetic_order": "none"}, "notes_on_the_results": {"notes": ["VASP then relaxed the perfect cell and five of the defect's structures in HSE06, on the same lattice but without dispersion forces. The perfect cell's atoms moved by up to 0.02 Å, which gained 0.19 eV, and the defect's structures were given the same moves beforehand. The valence-band top is the perfect cell's highest level, moved by HSE06's own step from its k-point to the true top. The gap of 1.33 eV is HSE06's by our DFT code on r²SCAN's structure, less the 0.14 eV by which relaxing narrowed it in the crystal's own cell. The step from the perfect cell's highest filled level to the valence-band top is 0.36 eV, by two HSE06 runs in our DFT code: the relaxed perfect supercell at its one k-point, and the crystal's own cell on a k-mesh, with its atoms given that part of the supercell's moves which keeps the crystal's symmetry. Having only one k-point shifts that level, usually downwards through the exact exchange, and counting the step from it cancels that error.", "With r²SCAN+rVV10, VASP also relaxed the states that are stable or nearly so in a larger supercell, of 114 atoms whose images lie 13.8 Å apart, and corrected them likewise. That changed their energies by −0.02 eV at 0, −0.10 eV at −1, −0.17 eV at −2 and −0.14 eV at −3. HSE06 wasn't run in that cell, and its energies at those charges are given the same changes.", "Not every state passed its checks in the larger supercell: at a charge of +1, a filled level lies too near an empty one there to be sure that it holds its electrons. So that cell gives no settled energy at a charge of +1. Any figure for that charge is only rough, and takes its change from the nearest states that passed, as −0.02 eV at +1.", "As the Fermi level rises through the gap, the defect's charge goes from 0 to −1, then −2. (0/−1) lies 0.13 eV above the valence-band top and 1.20 eV below the conduction-band bottom. (−1/−2) lies 0.90 eV above the valence-band top and 0.43 eV below the conduction-band bottom. It isn't known whether the defect can turn positive.", "At a charge of −2, with one unpaired electron and 90% of the atoms' spin on six Mo, it has 6 S at 2.45 Å, where Mo had 6 S at 2.39 Å. At a charge of −1, with two unpaired electrons and 72% of the atoms' spin on four Mo, it has 6 S at 2.45 to 2.48 Å, where Mo had 6 S at 2.39 Å. At a charge of 0, with one unpaired electron and 77% of the atoms' spin on four Mo, it has 6 S at 2.47 Å, where Mo had 6 S at 2.39 Å.", "The defect's own relaxation in HSE06 gained 0.01 eV at +1, 0.01 eV at 0, 0.01 eV at −1, 0.03 eV at −2 and 0.00 eV at −3.", "At a charge of −2 the defect can capture a hole from the valence-band top, which frees 0.90 eV. The atoms then move, by 0.8 amu^½ Å in mass-weighted distance, and give 0.04 eV to phonons, so the emission peaks at 0.86 eV. They relax too little within the cell for the phonons' energy to be told from noise, but by a classical estimate the band is 0.11 eV wide at half its height at 300 K. As it came, that energy is 31 meV, for a Huang–Rhys factor of 1.4, which is only for information. The two states' parabolas cross 4.2 eV up, which is the classical barrier to capture without light. Any error in HSE06's gap passes into these energies. With so little relaxation the barrier can't be told from noise either. In our one test, HSE06 put the emission of C in GaN 0.6 eV too low.", "Not every starting structure settled in the search for a distortion that traps a hole at a charge of −3, so a lower state at a charge of −2 may have been missed.", "In r²SCAN another spin lay about as low at a charge of 0, −1 and −2. The hybrid wasn't run with that spin, so such a charge may be more stable than it seems here.", "The remaining notes are on the crystal's structure and ground state.", "At its size, the gap in r²SCAN+rVV10 is typically 20 to 40% too narrow, by our tests, and can be under half the real one."]}, "run_times": {"this_property": ["Our DFT code, r²SCAN single point, 2 runs (6 atoms): 4 s (98 k-points) and 9 s (432 k-points) on 4 vCPUs (Intel Xeon).", "Our DFT code, r²SCAN single point with band energies, 4 runs (6 atoms): from 7 s (98 k-points, bands at 8 k-points) to 11 s (98 k-points, bands at 79 k-points) on 4 vCPUs (Intel Xeon), summing to 34 s.", "Our DFT code, HSE06 single point with band energies (6 atoms, 243 k-points, bands at 4 k-points): 47 s on 16 vCPUs (Intel Xeon).", "Our DFT code, r²SCAN DFPT Γ-point phonons, permittivity and Born charges with their ground state (6 atoms, 243 k-points, further k-points of its own for the field's response): 12 s on 16 vCPUs (Intel Xeon).", "pydefect, finite-size charge corrections, 36 runs: 2 to 3 s each on 4 vCPUs, summing to 75 s.", "Our DFT code, HSE06 single point of the perfect supercell for the step to the valence-band top (54 atoms, 1 k-point): 11 s on 16 vCPUs (Intel Xeon).", "Our DFT code, HSE06 single point with band edges, on the relaxed atoms, for the step to the valence-band top (6 atoms, 162 k-points): 8 s on 16 vCPUs (Intel Xeon).", "Our DFT code, HSE06 single point with band edges for the step to the valence-band top (6 atoms, 162 k-points): 7 s on 16 vCPUs (Intel Xeon).", "Its runs, timed or not, include those on the perfect crystal, and the semilocal search for the defect's structures."]}}